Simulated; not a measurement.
{"film": "amorphous Ga₂O₃", "defect": "an oxygen vacancy", "method": "Plane-wave PAW DFT in VASP 6.6.1, with the potentials In_d, Ga_d_GW, Zn, O and H, at 450 eV, in a periodic amorphous cell of about 72 metal atoms, made self-consistent at the one k-point (¼, ¼, ¼). Each run begins with a rough one in PBEsol, which in a charged cell gives a BRMIX warning, as it starts from neutral atoms. Every run is a single point at a structure that r²SCAN relaxed in our DFT code, in a cell that a learned potential had quenched. A defect's structure is a minimum from a search about one site. It needn't be the lowest there, nor its charge the stable one. The cell has one defect for about 100 O, and a uniform background cancels any charge. Its O are matched to the perfect film's by the least movement, which also names any vacant site, and a distance from the defect is from the nearest of that site and its H. The O K edge is the absorption of X-rays by one O's 1s electron, in the dipole approximation, as the mean of three polarisations. The cell is made self-consistent, without spin, with a whole 1s electron or half of one taken from that O and from the cell, in the meta-GGA r²SCAN or LAK. With that density held, the empty levels are found at four special k-points. A line's energy is its level, plus the cost in total energy of the whole hole in the same functional, plus one constant for each method, which puts crystalline ZnO's highest peak at 537.6 eV, the median of seven published spectra, which span 1.1 eV. Lines are Gaussians, 1 eV wide at half height, and there are no vibrations or excitations of a second electron. Everything is for 528 to 548 eV. The edge is where the cross-section first reaches 0.25 Mb, the mean energy is weighted by it, and a peak is a maximum that stands out by 3% of the highest. An initial-state shift is the depth of r²SCAN's 1s level with no hole, less the mean in the perfect cell. For that, the levels of the half of the atoms that lie furthest from the defect are aligned with the perfect cell's. The O is the hydroxyl's, or at a vacancy the one within 4 Å whose level the vacancy changes most, up or down. It's compared with the O at the same site of the perfect film. A film's spectrum would be the mean over all its O. The initial-state shifts aren't corrected for the charged defect's periodic images or background. In, Ga and Zn count as bonded to O within 2.65, 2.35 and 2.5 Å, and to H within 2.45, 2.2 and 2.25, and H to O within 1.3.", "film's_making": "The film is modelled by 8 cubic, periodic and stoichiometric cells of 180 atoms, with no surface and no hydrogen of their own. A learned potential cooled each from a melt, at 10 K/ps from 1,900 to 700 K, at no pressure. r²SCAN relaxed the cells to zero pressure, though a cube keeps a shear stress of about 1 GPa, and aged them: it put a vacancy (neutral, and +2) or a proton at each O, or a hydride beside each metal atom, relaxed, undid that and relaxed again, and kept any form that was over 0.04 eV lower with no O–O or metal–metal bond. A wider search can still find lower ones. A sputtered or ALD film isn't made so, and its structure may differ.", "known_errors": "At three sites in r²SCAN with a whole hole, a 3×3×3 mesh in place of the four k-points changed the cross-section by 1% on average, and moved the edge and peaks by at most 0.1 eV, though a faint peak can come or go. No larger cell was tried, and no second code has repeated a spectrum.", "lab_check": "Six measured peaks of crystalline β-Ga₂O₃, In₂O₃ and Mg(OH)₂ were compared with our nearest ones. On the scale that we had fixed beforehand, from the highest peaks of ZnO and MgO, r²SCAN's with a whole hole were 1.0 eV off on average, or 30% of the peaks' spacing, which misses our bar of 15%. That matched different peaks of MgO, so after seeing the spectra we set the scale here on ZnO alone. On it the miss is 0.5 eV (15%) with a whole hole in either functional, which is no fresh test. Half a hole does as well on the oxides, but gives no separate first peak in the hydroxide. The heights weren't checked, and we found no measured spectrum of a film like these or of a defect.", "series": "O K edges: oxygen vacancies in amorphous Ga₂O₃", "cell": {"name": "cell 4, site 104", "atoms_with_no_defect": "Ga72 O108", "side_Å": 12.82, "film's_density_g/cm³": 5.26}, "charge": "+2", "metals_about_the_vacant_site_in_the_perfect_film": "Ga3", "atoms_within_4_Å_of_the_defect_or_described_below,_by_their_numbers_in_this_cell,_xyz_in_Å": "the vacant site: 0.00 0.00 0.00; Ga 11: 0.57 -0.44 -1.68; O 101: -0.37 1.12 -1.42; O 175: 0.39 -2.05 -0.42; Ga 68: -0.35 -1.63 1.42; Ga 36: -0.06 2.37 -0.07; Ga 45: 2.24 0.21 0.93; O 139: 1.13 -0.63 2.10; O 131: 2.32 -0.56 -0.75; O 157: 1.65 1.93 0.58; O 167: -1.99 -1.74 0.30; O 112: -1.86 2.14 0.63; O 114: -0.66 -1.59 -2.63; Ga 37: -1.37 -2.62 -1.24; Ga 15: 2.18 -2.48 -0.90; O 103: -1.26 -1.17 3.08; O 81: 1.47 -0.24 -3.27; Ga 50: -1.06 2.16 -3.00; O 161: -0.25 -3.40 1.98", "about_this_form": ["A wider search in r²SCAN has since found a lower form at this site and charge.", "The perfect film here is a lower form of the cell, to which the search for this defect led.", "The film doesn't go back once this defect is undone, so its changes include a lasting rearrangement."], "O": "atom 114", "is": "the most changed O within 4 Å", "neighbours_(and_how_many_O_each_metal_has)": "Ga at 1.82 Å (4 O), Ga at 1.87 Å (5 O), Ga at 1.94 Å (5 O)", "from_the_defect_Å": 3.14, "in_the_perfect_film": "Ga at 1.82 Å (5 O), Ga at 1.91 Å (5 O), Ga at 2.20 Å (6 O)", "moved_from_there_Å": 0.51, "initial-state_shift_in_r²SCAN_eV": 0.27, "of_which_the_change_from_the_perfect_film_eV": 0.72, "absorption_in_the_perfect_film": {"cross-section_in_Mb_at_every_0.5_eV_from_528_eV": {"r²SCAN, whole hole": "0.00 0.00 0.00 0.00 0.00 0.00 0.02 0.08 0.19 0.40 0.75 1.15 1.32 1.12 0.89 0.85 0.80 0.60 0.49 0.48 0.50 0.55 0.59 0.60 0.59 0.59 0.55 0.49 0.50 0.47 0.40 0.34 0.33 0.35 0.37 0.37 0.37 0.37 0.38 0.36 0.35", "r²SCAN, half a hole": "0.00 0.00 0.00 0.00 0.00 0.01 0.03 0.08 0.16 0.28 0.50 0.88 1.25 1.27 1.15 1.14 0.99 0.76 0.68 0.64 0.64 0.65 0.65 0.67 0.74 0.78 0.70 0.66 0.64 0.56 0.46 0.42 0.41 0.40 0.41 0.40 0.41 0.43 0.41 0.37 0.38", "LAK, whole hole": "0.00 0.00 0.00 0.00 0.00 0.00 0.03 0.09 0.21 0.42 0.76 1.15 1.30 1.09 0.87 0.82 0.73 0.57 0.51 0.47 0.47 0.52 0.55 0.56 0.55 0.55 0.52 0.47 0.48 0.47 0.41 0.35 0.33 0.34 0.36 0.36 0.35 0.35 0.37 0.36 0.36"}, "peaks_in_eV_(and_Mb)": {"r²SCAN, whole hole": "533.9 (1.32), 539.5 (0.60)", "r²SCAN, half a hole": "534.2 (1.31), 540.4 (0.78)", "LAK, whole hole": "533.9 (1.31), 539.4 (0.56)"}, "edge_eV": {"r²SCAN, whole hole": 532.17, "r²SCAN, half a hole": 532.39, "LAK, whole hole": 532.12}, "mean_energy_eV": {"r²SCAN, whole hole": 538.55, "r²SCAN, half a hole": 538.82, "LAK, whole hole": 538.51}}, "absorption_with_the_defect": {"cross-section_in_Mb_at_every_0.5_eV_from_528_eV": {"r²SCAN, whole hole": "0.00 0.00 0.00 0.00 0.00 0.00 0.00 0.01 0.03 0.13 0.34 0.65 0.93 1.06 1.08 1.06 1.04 0.97 0.88 0.72 0.62 0.60 0.58 0.58 0.56 0.51 0.50 0.49 0.46 0.48 0.54 0.54 0.45 0.38 0.34 0.36 0.38 0.38 0.40 0.46 0.51", "r²SCAN, half a hole": "0.00 0.00 0.00 0.00 0.00 0.00 0.00 0.02 0.06 0.13 0.25 0.43 0.69 0.91 1.08 1.11 1.11 1.12 1.08 0.94 0.83 0.74 0.70 0.69 0.67 0.69 0.70 0.64 0.56 0.57 0.64 0.62 0.55 0.47 0.44 0.44 0.42 0.43 0.47 0.51 0.55", "LAK, whole hole": "0.00 0.00 0.00 0.00 0.00 0.00 0.00 0.01 0.04 0.16 0.38 0.66 0.89 1.02 1.07 1.05 1.01 0.93 0.82 0.67 0.57 0.55 0.55 0.56 0.54 0.50 0.48 0.46 0.44 0.46 0.52 0.53 0.45 0.38 0.34 0.35 0.37 0.37 0.39 0.45 0.51"}, "peaks_in_eV_(and_Mb)": {"r²SCAN, whole hole": "534.9 (1.08), 543.2 (0.56)", "r²SCAN, half a hole": "536.5 (1.12), 540.8 (0.70), 543.1 (0.64)", "LAK, whole hole": "535.0 (1.07), 543.3 (0.54)"}, "edge_eV": {"r²SCAN, whole hole": 532.82, "r²SCAN, half a hole": 533.0, "LAK, whole hole": 532.74}, "mean_energy_eV": {"r²SCAN, whole hole": 539.1, "r²SCAN, half a hole": 539.47, "LAK, whole hole": 539.07}}, "change_from_the_perfect_film_eV": {"edge": {"r²SCAN, whole hole": 0.65, "r²SCAN, half a hole": 0.62, "LAK, whole hole": 0.62}, "mean energy": {"r²SCAN, whole hole": 0.55, "r²SCAN, half a hole": 0.65, "LAK, whole hole": 0.56}}, "run_times": ["r²SCAN ground state, with core levels and field gradients, in VASP, 2 runs (179 to 180 atoms): 556 to 563 s each on 16 vCPUs (AMD EPYC).", "r²SCAN single point with a core hole, and its absorption at that density, in VASP, 2 runs (179 to 180 atoms): 1,317 to 2,634 s each on 16 vCPUs (AMD EPYC, Intel Xeon).", "r²SCAN single point with half a core hole, and its absorption at that density, in VASP, 2 runs (179 to 180 atoms): 2,104 to 2,210 s each on 16 vCPUs (AMD EPYC).", "LAK single point with a core hole, and its absorption at that density, in VASP, 2 runs (179 to 180 atoms): 1,741 to 2,309 s each on 16 vCPUs (AMD EPYC, Intel Xeon).", "LAK ground state, with core levels and field gradients, in VASP, 2 runs (179 to 180 atoms): 550 to 570 s each on 16 vCPUs (AMD EPYC, Intel Xeon)."]}